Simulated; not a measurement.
{"formula": "C3H7N3O4S", "space_group": "P2_1/c", "property": "refractive index and optical absorption", "method": {"name": "r²SCAN+rVV10 by independent particles, moved to HSE06's gap, without excitons, local fields, phonons or spin–orbit coupling", "program": "dft", "known_error": "In our tests on three crystals of molecules or rare-gas atoms the refractive index was 6 to 9% too high, partly because their relaxed cells are denser than the measured ones."}, "notes": ["The onsets rest on HSE06's gap, which is too narrow in such crystals, and leave out excitons, which lower a real edge and so take back much of that error, or reverse it. In our two tests, that gap lay 0.3 and 0.4 eV above the measured edge of absorption.", "Coordinates of k are in the reciprocal axes of the conventional cell.", "The remaining notes are on the crystal's structure and ground state.", "In a crystal of molecules, the gap in r²SCAN+rVV10 was typically 35 to 45% narrower than by G₀W₀ in our tests."], "values": {"refractive_index_at_long_wavelengths": 1.62, "electronic_permittivity": 2.63, "refractive_index_at_589_nm": 1.64, "refractive_index_at_589_nm_by_polarisation": {"at 49° from c": 1.59, "along b": 1.64, "at 31° from a": 1.68}, "birefringence_at_long_wavelengths": 0.094, "birefringence_at_589_nm": 0.099, "abbe_number": 58, "onset_of_direct_absorption_at_1_per_μm_eV": 6.42, "onset_above_band_gap_eV": 0.11, "onset_of_direct_absorption_at_10_per_μm_eV": 6.5, "direct_absorption_at_589_nm_per_μm": 0, "efficiency_of_an_ideal_solar_cell_0.5_μm_thick_by_direct_absorption_percent": 0.0}, "structure": {"cell": {"a": 5.437, "b": 12.007, "c": 10.5, "beta": 108.24}, "sites": [["C", "4e", 0.028, 0.0146, 0.308], ["C", "4e", 0.028, 0.6077, 0.641], ["C", "4e", 0.2696, 0.0339, 0.2638], ["H", "4e", 0.1015, 0.736, 0.5286], ["H", "4e", 0.0799, 0.5018, 0.915], ["H", "4e", 0.1088, 0.5837, 0.2193], ["H", "4e", 0.2192, 0.1354, 0.7469], ["H", "4e", 0.2935, 0.1203, 0.2398], ["H", "4e", 0.3318, 0.5448, 0.586], ["H", "4e", 0.4457, 0.0053, 0.34], ["O", "4e", 0.2309, 0.2388, 0.4294], ["O", "4e", 0.331, 0.6786, 0.9912], ["O", "4e", 0.427, 0.6301, 0.4418], ["O", "4e", 0.4482, 0.2151, 0.6747], ["N", "4e", 0.0417, 0.1904, 0.9503], ["N", "4e", 0.0873, 0.0851, 0.7683], ["N", "4e", 0.2149, 0.5361, 0.6439], ["S", "4e", 0.4938, 0.7472, 0.4435]], "relaxed_in": "r²SCAN+rVV10", "starting_structure": "a measured one from the Crystallography Open Database"}, "ground_state": {"method": "r²SCAN+rVV10", "program": "dft", "energy_above_hull_meV_per_atom": 248, "magnetic_order": "none"}, "notes_on_the_results": {"notes": ["Every transition is moved up by 1.09 eV, which makes the least direct gap 6.31 eV, as in HSE06. That is also its band gap.", "The transition across r²SCAN+rVV10's least direct gap, at the zone-boundary point k = (0.5, 0, 0), is forbidden or nearly so: its Kane energy 2|p|²/m is under 0.01 eV. The first transition at that point whose mean Kane energy is 1 eV or more lies 0.20 eV higher.", "Some polarisation reaches 1 per μm at 6.39 eV, and at 7.07 eV all of them do, a spread of 0.68 eV. The first polarisation lies at 5° from a and the last at 52° from a, 58° apart.", "Up to 13 eV, the mean ε₂, smoothed by 0.1 eV, has peaks of 1.7 at 6.7 eV, 2.5 at 7.4 eV, 2.6 at 10.1 eV and 2.4 at 11.8 eV."]}, "run_times": {"this_property": ["HSE06 single point with band energies (72 atoms, 12 k-points, bands at 6 k-points): 38 s on 32 vCPUs (Intel Xeon).", "r²SCAN+rVV10 single point with independent-particle optics (72 atoms, 36 k-points, 18-point k-mesh for the optics, 292 bands, k·p interpolation between the k-points): 98 s on 16 vCPUs (Intel Xeon).", "r²SCAN+rVV10 single point with independent-particle optics (72 atoms, 36 k-points, 1 k-point for the optics, 113 empty bands): 47 s on 16 vCPUs (Intel Xeon).", "Together these used 59 vCPU-minutes."]}}